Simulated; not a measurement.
{"formula": "CuFeS2", "space_group": "I-42d", "property": "relaxed structure and ground state", "method": {"name": "RPBE", "program": "dft", "in_general": "The crystal is relaxed with density functional theory in a plane-wave PAW code, using RPBE, a GGA functional, with spin. DFT starts from a learned potential's guess (PET-MAD or PET-OMat) where that lies near the starting structure, and from the starting structure too where the guess goes far. A few collinear magnetic orders are tried wherever a moment survives, and the relaxation keeps the starting symmetry unless such an order lowers it. All this is at 0 K, for perfectly ordered crystals, without zero-point energy, spin–orbit coupling, a Hubbard U or long-range dispersion forces.", "caveats": ["The ground state's runs didn't search the filling of the open d or f shell, so a state of lower energy, perhaps with a gap, may have been missed."]}, "values": {"volume_Å3_per_atom": 18.76, "density_g_per_cm3": 4.06, "formation_energy_eV_per_atom": -0.34, "band_gap_eV": 0.1, "least_direct_gap_eV": 0.4, "magnetic_order": "antiferromagnetic", "net_spin_moment_μB_per_formula_unit": 0.0, "largest_atomic_spin_moment_μB": 3.1}, "structure": {"cell": {"a": 5.338, "c": 10.537}, "sites": [["Cu", "4a", 0, 0, 0], ["Fe", "4b", 0, 0, 0.5], ["S", "8d", 0.2599, 0.25, 0.125]], "relaxed_in": "RPBE", "starting_structure": "a measured one from the Crystallography Open Database", "before_relaxation": {"space_group": "I-42d", "cell": {"a": 5.289, "c": 10.422}, "sites": [["Cu", "4a", 0, 0, 0], ["Fe", "4b", 0, 0, 0.5], ["S", "8d", 0.2574, 0.25, 0.125]]}}, "measured": ["Measured at an unlisted temperature: a = 5.289 Å and c = 10.422 Å (Elliot, Acta Crystallographica B, 2010; COD 2104742). The relaxed volume is 3.0% larger. In the measured cell, the relaxed fractional coordinates put every atom within 0.02 Å of its measured place."], "notes_on_the_results": {"notes": ["Relaxed CuFeS₂: space group I-42d, 8 atoms in the primitive cell, 18.76 Å³ per atom, 4.06 g/cm³", "Neighbours: Cu has 4 S at 2.33 Å [CuS₄ tetrahedron]. Fe has 4 S at 2.27 Å [FeS₄ tetrahedron]. S has 2 Fe at 2.27 Å and 2 Cu at 2.33 Å. The shortest Cu–Cu distance is 3.75 Å, Cu–Fe 3.75 Å and Fe–Fe 3.75 Å.", "Formation energy: −0.340 eV per atom, from fcc Cu (space group Fm-3m), ferromagnetic bcc Fe (space group Im-3m) and orthorhombic S₈ (space group Fddd).", "Magnetism: antiferromagnetic, with no net moment. Spins are opposed in all of the Fe–Fe pairs at 3.75 Å and in none at 5.34 Å. The spins form alternating (001) layers, 2.6 Å apart. The moments within atomic spheres, whose radii are about 0.4 of each atom's shortest bond and so grow with it, are Fe ±3.10 μB.", "This is the lowest state found from 11 collinear starts. On the structure relaxed from parallel spins, rougher runs with fewer k-points give the states these energies in meV per Fe, by the share of Fe–Fe pairs that are opposed: this order (all at 3.77 Å and none at 5.36 Å), −360; 3/4 at 3.77 Å and half at 5.36 Å, −294; half at 3.77 Å and none at 5.36 Å, −187; half at 3.77 Å and all at 5.36 Å, −183; parallel, 0. With each relaxed and with the full k-points, this state lies 382 meV per Fe below parallel spins. The list leaves out further states, from −96 up.", "Band gap (RPBE): 0.10 eV, indirect, from the zone-boundary point k = (0.5, 0.5, 0) to the zone-boundary point k = (0, 0, 1). The least direct gap is 0.40 eV, at the zone-boundary point k = (0.5, 0.5, 0). Here k is in the reciprocal axes of the conventional cell."]}, "run_times": {"this_calculation": ["RPBE single point, 14 runs: from 5 s (8 atoms, 75 k-points, spin-polarised, light settings) to 36 s (16 atoms, 100 k-points, spin-polarised, light settings) on 4 vCPUs, summing to 4.0 min.", "RPBE single point, 3 runs (16 atoms, 128 k-points, spin-polarised, light settings): 24 to 50 s each on 16 vCPUs, summing to 1.7 min.", "RPBE relaxation, 2 runs (8 atoms, spin-polarised): 46 s (147 k-points, 5 steps) and 85 s (245 k-points, 9 steps) on 4 vCPUs (AMD EPYC).", "RPBE relaxation, 3 runs (spin-polarised): from 16 s (8 atoms, 245 k-points, 4 steps) to 55 s (16 atoms, 60 k-points, 6 steps) on 16 vCPUs (AMD EPYC), summing to 1.8 min.", "RPBE single point with band energies (8 atoms, 245 k-points, bands at 127 k-points, spin-polarised): 14 s on 16 vCPUs (AMD EPYC).", "RPBE single point with band energies, 2 runs (8 atoms, 245 k-points, spin-polarised): 22 s (bands at 8 k-points) and 24 s (bands at 15 k-points) on 4 vCPUs (AMD EPYC).", "Together these used 88 vCPU-minutes."]}}